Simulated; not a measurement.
{"formula": "LaMg3As3", "space_group": "R-3", "property": "electric field gradients and quadrupole couplings", "method": {"name": "r²SCAN+rVV10", "program": "dft", "known_error": "In our tests on 74 crystals, 83 quadrupole couplings of various elements lay typically 10% from the measured ones, and within 25% four times in five, though small ones can be far off."}, "notes": ["The gradients are for atoms at rest. Vzz is the tensor's principal value of largest size. A coupling is the size of eQVzz/h, for the isotope's tabulated quadrupole moment Q (Stone, IAEA, INDC(NDS)-0833, 2021).", "The remaining notes are on the crystal's structure and ground state.", "The gap in r²SCAN+rVV10 is typically 20 to 30% too narrow, by our tests."], "values": {"sites": {"La": {"Vzz_1e21_V_per_m2": -1.51, "asymmetry": 0.0, "isotope": "139La", "quadrupole_coupling_size_MHz": 7.53, "highest_NQR_line_MHz": 1.61}, "Mg": {"Vzz_1e21_V_per_m2": -0.59, "asymmetry": 0.58, "isotope": "25Mg", "quadrupole_coupling_size_MHz": 2.83, "highest_NQR_line_MHz": 0.804}, "As": {"Vzz_1e21_V_per_m2": -3.28, "asymmetry": 0.78, "Vzz_axis": "at 28° to its shortest bond (to Mg)", "isotope": "75As", "quadrupole_coupling_size_MHz": 24.6, "highest_NQR_line_MHz": 13.5}}}, "structure": {"cell": {"a": 7.605, "c": 21.424}, "sites": [["La", "6c", 0, 0, 0.1666], ["Mg", "18f", 0.0068, 0.317, 0.6212], ["As", "18f", 0.004, 0.3512, 0.4146]], "relaxed_in": "r²SCAN+rVV10", "starting_structure": "a calculated one from the Alexandria database"}, "ground_state": {"method": "r²SCAN+rVV10", "program": "dft", "energy_above_hull_meV_per_atom": 31, "magnetic_order": "none"}, "notes_on_the_results": {"notes": ["By Löwdin's projections, As's p orbital along the axis of Vzz holds 1.55 electrons, and the two across it 1.56 each on average. These counts move charge from anions to cations, so they compare only between sites with like neighbours, and to about 0.03 electron. In our tests an imbalance of under 0.2 electron followed the gradient poorly."]}, "run_times": {"this_property": ["r²SCAN+rVV10 single point with electric field gradients (14 atoms, 100 k-points): 27 s on 4 vCPUs (AMD EPYC).", "r²SCAN+rVV10 single point (14 atoms, 100 k-points): 30 s on 4 vCPUs (AMD EPYC).", "Together these used 3.8 vCPU-minutes."]}}